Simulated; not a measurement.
{"formula": "C3H6N2O4", "space_group": "P2_1/c", "property": "refractive index and optical absorption", "method": {"name": "r²SCAN+rVV10 by independent particles, moved to HSE06's gap, without excitons, local fields, phonons or spin–orbit coupling", "program": "dft", "known_error": "In our tests on three crystals of molecules or rare-gas atoms the refractive index was 6 to 9% too high, partly because their relaxed cells are denser than the measured ones."}, "notes": ["Local fields, which are strong in a molecule or a molecular ion, would lower the index most along its bonds, and can halve the birefringence, though they hardly changed a carbonate's.", "The onsets rest on HSE06's gap, which is too narrow in such crystals, and leave out excitons, which lower a real edge and so take back much of that error, or reverse it. In our two tests, that gap lay 0.3 and 0.4 eV above the measured edge of absorption.", "Coordinates of k are in the reciprocal axes of the conventional cell.", "The remaining notes are on the crystal's structure and ground state.", "In a crystal of molecules, the gap in r²SCAN+rVV10 was typically 35 to 45% narrower than by G₀W₀ in our tests."], "structure": {"cell": {"a": 9.84, "b": 5.827, "c": 9.382, "beta": 104.42}, "sites": [["C", "4e", 0.0637, 0.1981, 0.35], ["C", "4e", 0.1741, 0.2012, 0.2646], ["C", "4e", 0.4211, 0.215, 0.3177], ["H", "4e", 0.0399, 0.6993, 0.2265], ["H", "4e", 0.0728, 0.1515, 0.9211], ["H", "4e", 0.0729, 0.0434, 0.4173], ["H", "4e", 0.1701, 0.1445, 0.6982], ["H", "4e", 0.1693, 0.0502, 0.195], ["H", "4e", 0.473, 0.7363, 0.4589], ["O", "4e", 0.2387, 0.6951, 0.4665], ["O", "4e", 0.3038, 0.705, 0.1965], ["O", "4e", 0.3101, 0.1995, 0.3723], ["O", "4e", 0.4211, 0.2119, 0.1887], ["N", "4e", 0.3263, 0.75, 0.0777], ["N", "4e", 0.4618, 0.7372, 0.0634]], "relaxed_in": "r²SCAN+rVV10", "starting_structure": "a measured one from the Crystallography Open Database"}, "values": {"refractive_index_at_long_wavelengths": 1.63, "electronic_permittivity": 2.64, "refractive_index_at_589_nm": 1.65, "refractive_index_at_589_nm_by_polarisation": {"along b": 1.47, "at 15° from a": 1.71, "at 29° from c": 1.75}, "birefringence_at_long_wavelengths": 0.257, "birefringence_at_589_nm": 0.275, "abbe_number": 43, "onset_of_direct_absorption_at_1_per_μm_eV": 5.59, "onset_above_band_gap_eV": 0.05, "onset_of_direct_absorption_at_10_per_μm_eV": 5.79, "direct_absorption_at_589_nm_per_μm": 0, "efficiency_of_an_ideal_solar_cell_0.5_μm_thick_by_direct_absorption_percent": 0.0}, "ground_state": {"method": "r²SCAN+rVV10", "program": "dft", "energy_above_hull_meV_per_atom": 425, "magnetic_order": "none"}, "notes_on_the_results": {"notes": ["Every transition is moved up by 1.40 eV, which makes the least direct gap 5.54 eV, as in HSE06. That is also its band gap.", "The transition across r²SCAN+rVV10's least direct gap, at a point near k = (0, 0.37, 0), is forbidden or nearly so: its Kane energy 2|p|²/m is under 0.01 eV. The first transition at that point whose mean Kane energy is 1 eV or more lies 0.84 eV higher.", "The polarisations' onsets lie close together: their spread, from where one reaches 1 per μm to where all do, is 0.06 eV.", "Up to 13 eV, the mean ε₂, smoothed by 0.1 eV, has peaks of 3.1 at 6.4 eV, 3.3 at 6.8 eV and 1.5 at 9.7 eV.", "The remaining notes are on the crystal's structure and ground state.", "Its volume ends 6% smaller than in the measured structure from which it began. The calculation leaves out thermal and zero-point expansion."]}, "run_times": {"this_property": ["HSE06 single point with band energies (60 atoms, 12 k-points, bands at 8 k-points): 41 s on 16 vCPUs (Intel Xeon).", "r²SCAN+rVV10 single point with independent-particle optics (60 atoms, 32 k-points, 16-point k-mesh for the optics, 238 bands, k·p interpolation between the k-points): 29 s on 16 vCPUs (AMD EPYC).", "r²SCAN+rVV10 single point with independent-particle optics (60 atoms, 32 k-points, 1 k-point for the optics, 87 empty bands): 37 s on 16 vCPUs (Intel Xeon).", "Together these used 29 vCPU-minutes."]}}